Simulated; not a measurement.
{"formula": "Pt3AgGa2", "space_group": "P4/mmm", "property": "Bader charges", "method": {"name": "r²SCAN, with Bader's analysis of the density", "program": "our DFT code", "known_error": "In our tests on over 100 crystals, our DFT code's and VASP's mean charges of an element differed by 0.01 e in the median, and by about 0.3 e at most, in perchlorates, where our DFT code's match a calculation with all the electrons."}, "notes": ["Sites are numbered by element in the order of the structure's list, and are given only where an element's atoms differ by 0.05 e or more.", "A Bader charge is not an oxidation state: in a salt it's usually smaller, and in an alloy it also counts how the atoms share the space.", "Our own script averages the atoms' charges, and gives any maximum of the density on a bond between two like atoms of a non-metal or metalloid to those atoms.", "Electrons between the atoms, as in an electride, count as an atom's unless the density has a maximum there.", "The values leave out spin–orbit coupling."], "structure": {"cell": {"a": 2.874, "c": 11.048}, "sites": [["Pt", "1a", 0, 0, 0], ["Pt", "2g", 0, 0, 0.3099], ["Ag", "1d", 0.5, 0.5, 0.5], ["Ga", "2h", 0.5, 0.5, 0.1655]], "relaxed_in": "r²SCAN", "starting_structure": "a calculated one from the Alexandria database"}, "values": {"mean_charges_e": {"Pt": -0.67, "Ag": 0.21, "Ga": 0.9}, "charges_of_unlike_sites_e": {"Pt1": -0.78, "Pt2": -0.61}, "mean_basin_volumes_Å3": {"Pt": 18.4, "Ag": 15.5, "Ga": 10.2}}, "ground_state": {"method": "r²SCAN", "program": "our DFT code", "energy_above_hull_meV_per_atom": 73, "magnetic_order": "none"}, "run_times": {"this_property": ["Our DFT code, r²SCAN single point with Bader charges (6 atoms, 972 k-points): 18 s on 4 vCPUs (AMD EPYC)."]}}